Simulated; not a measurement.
{"material": "amorphous Hf₀.₆Nb₀.₄O₂.₂ on monolayer MoS₂", "family": "amorphous insulators on monolayer channels", "design": {"channel": "MoS2", "host": "Hf", "guest": "Nb", "share": 0.4, "nitrogen": 0}, "what": "one cell of amorphous Hf₀.₆Nb₀.₄O₂.₂", "formula": "Hf18Nb12O66", "method": "Quenched from the melt with the learned potential PET-MAD, which also gave the vibrations, and relaxed with its cell in r²SCAN (our DFT code). The gap with vibrations is from one snapshot, so its difference from the gap at rest is noisy. A gap is at Γ. It passes over one filled level for every 20 anions, and up to as many empty ones that are spread over fewer than ten atoms. The optical permittivity is from r²SCAN in VASP.", "check_against_measurements": {"summary": "This method failed its check, against 20 barriers for holes by photoemission on MoS₂ and WS₂ of one or more layers. A change of insulator was 1.31 eV off (root mean square), where 0.5 was allowed and predicting no change gives 1.28. The values were 1.0 eV off, and the worst, one each of TiO₂ and ZnO, 2.5 eV. Three changes of channel on silica were 0.95 eV off, against 0.57. Six conduction edges by internal photoemission were from 0.4 eV too low to 1.4 eV too high. These figures are from before hydrogen was tethered to the anions in the melt. The channel's gap, which the barrier for electrons subtracts, is unchecked, as are the density, the permittivity and the bonds.", "properties": {}}, "caveats": ["By our own rule, a cell is partly crystallised if its cations' strongest Bragg peak is over half a perfect crystal's. Glassy ones have 0.15 to 0.4 of it, and some lie between.", "The hybrid's gaps of these glasses can miss those of real films by about 2 eV either way. Silica's is 9.9 eV against a measured 8.9 (Afanas'ev and Stesmans, 2000)."], "quench_ps": 13.8, "partly_crystallised": false, "density_g_cm3": 6.275, "optical_permittivity_zz": 3.982, "gap_ev": {"r2scan": 4.032, "hse06": 5.1, "dielectric_dependent_pbe0": 5.879, "dielectric_dependent_pbe0_with_vibrations": 5.506}, "cations": {"Hf": {"anions_around": 6.111, "median_bond_angstrom": 2.092}, "Nb": {"anions_around": 5.167, "median_bond_angstrom": 1.918}}, "largest_force_left_ev_angstrom": 0.017, "structure_from_learned_potential": {"lattice_angstrom": [[11.22, 0.0, 0.0], [0.0, 11.22, 0.0], [0.0, 0.0, 11.22]], "sites_fractional": [["O", 0.9934, 0.9166, 0.1791], ["O", 0.7877, 0.9301, 0.6378], ["Hf", 0.7434, 0.4629, 0.9054], ["Hf", 0.4913, 0.3741, 0.9747], ["O", 0.0005, 0.4107, 0.6754], ["O", 0.8107, 0.5283, 0.4764], ["O", 0.9375, 0.1004, 0.8883], ["O", 0.4316, 0.8347, 0.3264], ["Nb", 0.7465, 0.1616, 0.2511], ["Hf", 0.7355, 0.098, 0.5836], ["O", 0.5521, 0.8845, 0.8474], ["Nb", 0.9936, 0.0035, 0.0314], ["O", 0.5387, 0.7031, 0.6304], ["Hf", 0.9216, 0.8174, 0.5857], ["O", 0.834, 0.4713, 0.081], ["O", 0.0683, 0.8802, 0.9475], ["Hf", 0.1616, 0.3444, 0.3511], ["O", 0.4291, 0.6764, 0.1281], ["O", 0.079, 0.2007, 0.4078], ["O", 0.23, 0.8214, 0.1599], ["Nb", 0.3184, 0.9293, 0.2532], ["O", 0.0331, 0.9519, 0.5393], ["O", 0.3011, 0.0802, 0.5559], ["Hf", 0.6654, 0.8788, 0.9905], ["Nb", 0.5115, 0.5978, 0.4983], ["O", 0.1429, 0.747, 0.3807], ["Hf", 0.581, 0.3346, 0.7006], ["O", 0.2128, 0.7326, 0.6586], ["O", 0.8761, 0.576, 0.8417], ["O", 0.0814, 0.4187, 0.0154], ["O", 0.873, 0.7991, 0.4146], ["O", 0.2572, 0.7294, 0.9147], ["Hf", 0.987, 0.2543, 0.7474], ["Nb", 0.8084, 0.653, 0.3713], ["Nb", 0.9895, 0.5023, 0.1253], ["O", 0.3895, 0.2578, 0.6606], ["O", 0.1067, 0.1208, 0.0666], ["Hf", 0.1869, 0.2734, 0.0274], ["O", 0.3385, 0.486, 0.9902], ["O", 0.6424, 0.0557, 0.9579], ["Nb", 0.4198, 0.1992, 0.4947], ["Nb", 0.5422, 0.0638, 0.812], ["Hf", 0.6514, 0.8127, 0.7042], ["Nb", 0.1705, 0.8197, 0.7946], ["O", 0.1608, 0.2437, 0.8491], ["O", 0.1149, 0.1681, 0.6404], ["O", 0.9813, 0.6779, 0.0559], ["O", 0.3739, 0.029, 0.1363], ["O", 0.8417, 0.122, 0.1094], ["O", 0.4185, 0.1063, 0.3532], ["O", 0.2479, 0.28, 0.2081], ["O", 0.8419, 0.8979, 0.9918], ["O", 0.7661, 0.0919, 0.4012], ["O", 0.5068, 0.2431, 0.845], ["Nb", 0.2938, 0.6325, 0.0511], ["Hf", 0.9071, 0.7453, 0.908], ["O", 0.3378, 0.3197, 0.4239], ["O", 0.2017, 0.9939, 0.3541], ["Nb", 0.1732, 0.6458, 0.5042], ["O", 0.7455, 0.3244, 0.2696], ["O", 0.6888, 0.172, 0.7581], ["O", 0.0261, 0.3964, 0.248], ["O", 0.6115, 0.5216, 0.033], ["O", 0.6746, 0.311, 0.9986], ["O", 0.6397, 0.714, 0.4206], ["O", 0.8784, 0.1818, 0.6283], ["O", 0.578, 0.9971, 0.6572], ["O", 0.5038, 0.3543, 0.163], ["O", 0.167, 0.5983, 0.1575], ["O", 0.7428, 0.4234, 0.7092], ["O", 0.5969, 0.135, 0.2021], ["O", 0.8686, 0.3228, 0.8765], ["O", 0.3824, 0.053, 0.8348], ["O", 0.35, 0.628, 0.486], ["O", 0.0098, 0.6509, 0.5688], ["Hf", 0.5539, 0.7231, 0.2541], ["Hf", 0.7808, 0.1787, 0.9382], ["O", 0.001, 0.7898, 0.7588], ["O", 0.3622, 0.2423, 0.0179], ["O", 0.1981, 0.9696, 0.753], ["Hf", 0.4175, 0.1975, 0.1911], ["O", 0.5346, 0.5417, 0.3231], ["Hf", 0.8748, 0.5308, 0.6531], ["Hf", 0.065, 0.7584, 0.2125], ["O", 0.721, 0.6295, 0.2253], ["Hf", 0.6496, 0.4592, 0.193], ["O", 0.7915, 0.704, 0.6479], ["O", 0.1549, 0.4912, 0.4529], ["O", 0.5651, 0.4592, 0.8303], ["O", 0.5292, 0.4555, 0.5713], ["Hf", 0.2673, 0.1492, 0.7392], ["O", 0.6229, 0.8451, 0.1517], ["O", 0.588, 0.2166, 0.5382], ["O", 0.7254, 0.752, 0.8708], ["Nb", 0.1344, 0.0708, 0.495], ["O", 0.9525, 0.6229, 0.274]]}, "structure_after_r2scan": {"lattice_angstrom": [[11.352, 0.221, 0.005], [0.221, 11.255, 0.095], [0.005, 0.095, 11.154]], "sites_fractional": [["O", 0.9904, 0.9103, 0.1763], ["O", 0.7841, 0.9315, 0.6384], ["Hf", 0.747, 0.4611, 0.9108], ["Hf", 0.4943, 0.3747, 0.9757], ["O", 0.0007, 0.4035, 0.6743], ["O", 0.8172, 0.5276, 0.4756], ["O", 0.9359, 0.0962, 0.8833], ["O", 0.4335, 0.838, 0.328], ["Nb", 0.7411, 0.1602, 0.2495], ["Hf", 0.7332, 0.1001, 0.5831], ["O", 0.5558, 0.8929, 0.8481], ["Nb", 0.9933, 0.9993, 0.029], ["O", 0.5392, 0.7121, 0.6348], ["Hf", 0.919, 0.8174, 0.5838], ["O", 0.8463, 0.4701, 0.0748], ["O", 0.0736, 0.8793, 0.9456], ["Hf", 0.1617, 0.3449, 0.3525], ["O", 0.4415, 0.6849, 0.1276], ["O", 0.0849, 0.2055, 0.4158], ["O", 0.2366, 0.8237, 0.1633], ["Nb", 0.3186, 0.936, 0.2542], ["O", 0.0325, 0.944, 0.5366], ["O", 0.2935, 0.0705, 0.552], ["Hf", 0.6694, 0.8829, 0.9906], ["Nb", 0.5097, 0.6108, 0.5023], ["O", 0.1398, 0.7402, 0.3812], ["Hf", 0.5923, 0.3472, 0.699], ["O", 0.2062, 0.7197, 0.664], ["O", 0.8776, 0.5722, 0.8409], ["O", 0.0903, 0.4105, 0.0214], ["O", 0.864, 0.7994, 0.4155], ["O", 0.2661, 0.7337, 0.9151], ["Hf", 0.9809, 0.2471, 0.7465], ["Nb", 0.8126, 0.6524, 0.3685], ["Nb", 0.9948, 0.505, 0.121], ["O", 0.3591, 0.2559, 0.6402], ["O", 0.1035, 0.1123, 0.0637], ["Hf", 0.1888, 0.2597, 0.023], ["O", 0.3542, 0.5006, 0.9886], ["O", 0.6379, 0.0598, 0.9585], ["Nb", 0.4201, 0.1896, 0.4944], ["Nb", 0.5399, 0.0723, 0.8109], ["Hf", 0.6515, 0.816, 0.7061], ["Nb", 0.1696, 0.815, 0.7964], ["O", 0.1568, 0.2373, 0.8449], ["O", 0.1007, 0.1474, 0.6459], ["O", 0.9867, 0.6751, 0.0483], ["O", 0.3664, 0.043, 0.141], ["O", 0.8363, 0.1162, 0.1086], ["O", 0.4174, 0.0868, 0.3601], ["O", 0.2329, 0.2724, 0.2056], ["O", 0.8428, 0.8984, 0.9819], ["O", 0.763, 0.0911, 0.4014], ["O", 0.4989, 0.255, 0.829], ["Nb", 0.306, 0.6414, 0.0543], ["Hf", 0.9042, 0.7403, 0.9021], ["O", 0.3587, 0.3056, 0.3891], ["O", 0.193, 0.9915, 0.3493], ["Nb", 0.1736, 0.6409, 0.5092], ["O", 0.7394, 0.3228, 0.2692], ["O", 0.6878, 0.1722, 0.7602], ["O", 0.029, 0.4095, 0.258], ["O", 0.6157, 0.5147, 0.0409], ["O", 0.6725, 0.3059, 0.9937], ["O", 0.6398, 0.7144, 0.4228], ["O", 0.8697, 0.1854, 0.6254], ["O", 0.5718, 0.0064, 0.6555], ["O", 0.4985, 0.3575, 0.1678], ["O", 0.1752, 0.6011, 0.1518], ["O", 0.7477, 0.4262, 0.7079], ["O", 0.5913, 0.1398, 0.2085], ["O", 0.8663, 0.3171, 0.8783], ["O", 0.382, 0.064, 0.8386], ["O", 0.35, 0.6415, 0.4908], ["O", 0.0085, 0.6475, 0.5678], ["Hf", 0.5584, 0.7329, 0.2551], ["Hf", 0.7783, 0.1737, 0.9358], ["O", 0.9993, 0.7909, 0.7588], ["O", 0.3653, 0.2511, 0.0233], ["O", 0.2101, 0.9584, 0.7488], ["Hf", 0.409, 0.2084, 0.208], ["O", 0.5281, 0.5518, 0.3282], ["Hf", 0.8793, 0.5306, 0.6539], ["Hf", 0.0739, 0.7559, 0.21], ["O", 0.7203, 0.6227, 0.2287], ["Hf", 0.6349, 0.4606, 0.2077], ["O", 0.7929, 0.7063, 0.6527], ["O", 0.1745, 0.4839, 0.4636], ["O", 0.5725, 0.4633, 0.8334], ["O", 0.5279, 0.4643, 0.5739], ["Hf", 0.2592, 0.141, 0.7321], ["O", 0.6342, 0.8505, 0.1553], ["O", 0.5815, 0.2191, 0.542], ["O", 0.7231, 0.7493, 0.8756], ["Nb", 0.1321, 0.0633, 0.4948], ["O", 0.954, 0.6298, 0.2683]]}, "run_times": ["r²SCAN and HSE06 on the channel in our DFT code, 2 runs (3 to 12 atoms): 8 to 30 s each on 16 vCPUs (AMD EPYC, Intel Xeon).", "melt, quench and vibrations of the glass with PET-MAD, 6 runs (96 atoms): 1,964 to 2,461 s each on 4 vCPUs (AMD EPYC).", "r²SCAN relaxation of the glass in our DFT code, 6 runs (96 atoms): 124 to 821 s each on 16 vCPUs (AMD EPYC).", "levels of the glass in our DFT code, once with HSE06 and twice with dielectric-dependent PBE0, 6 runs (96 atoms): 454 to 756 s each on 16 vCPUs (AMD EPYC, Intel Xeon).", "melt and quench of the film with PET-MAD, 16 runs (124 atoms): 992 to 2,353 s each on 4 vCPUs (AMD EPYC, Intel Xeon).", "relaxation of the sheet on the film with PET-MAD and D3, 16 runs (160 atoms): 532 to 794 s each on 4 vCPUs (AMD EPYC).", "r²SCAN+rVV10 relaxation of the stack in our DFT code, 16 runs (160 atoms): 77 to 261 s each on 16 vCPUs (AMD EPYC, Intel Xeon)."]}